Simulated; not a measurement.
{"formula": "Li3Ce2PuS6", "space_group": "C2/m", "property": "effective masses", "method": {"name": "r²SCAN without spin–orbit coupling or phonons, as the bare bands' conductivity masses, averaged over each edge's carriers at 300 K", "program": "The DFT code and BoltzTraP2 26.3.1"}, "notes": ["A carrier's mass is the harmonic mean over directions.", "The distance to the next band is the least at one k-point, among the states within 0.1 eV of the edge.", "A density-of-states mass is that of one band with both spins which would hold as many carriers.", "The moments are held in their order, which a real crystal may have lost at 300 K. Another order, even of nearly the same energy, can halve or double a heavy mass.", "Values are capped at 50 mₑ. A heavier mass is only rough, and the interpolation's noise can make it far too light.", "In reality an actinide's 5f bands are much changed by spin–orbit coupling and by correlation, which are left out, so the figures for any edge that is made of them are only a rough guide.", "Coordinates of k are in the reciprocal axes of the conventional cell.", "The remaining notes are on the crystal's structure and ground state.", "r²SCAN leaves the 4f electron of trivalent Ce at the Fermi level, which can make an insulator a metal. A partly filled 4f shell has several states in r²SCAN, and a calculation can end in one that is up to 0.1 eV per atom above the lowest.", "A partly filled 5f shell has several states in r²SCAN, and a calculation can end in one that is up to 0.1 eV per atom above the lowest, with another gap and another ranking of the magnetic orders.", "r²SCAN puts the filled 5f levels of plutonium too high and the empty ones too low, so the real gap may be much wider than r²SCAN's.", "r²SCAN can choose the wrong magnetic order, or give one to a crystal that really has none."], "caution": "Some of these results are doubtful; see the notes after them.", "structure": {"cell": {"a": 7.042, "b": 12.265, "c": 6.611, "beta": 110.69}, "sites": [["Li", "2a", 0, 0, 0], ["Li", "4g", 0, 0.3417, 0], ["Ce", "4h", 0, 0.1673, 0.5], ["Pu", "2d", 0, 0.5, 0.5], ["S", "4i", 0.2553, 0, 0.7538], ["S", "8j", 0.2522, 0.1641, 0.2455]], "relaxed_in": "r²SCAN", "starting_structure": "a calculated one from the Alexandria database"}, "values": {"electron_mass_mₑ": 20, "electron_masses_by_direction_mₑ": {"at 4° from the normal to the bc plane": 14, "along b": 23, "at 4° from c": 29}, "electron_density_of_states_mass_mₑ": 11, "effective_density_of_conduction_states_at_300_K_per_cm3": 8.7e+20, "conduction_bottom_at": "near k = (0.34, 0.01, −0.52)", "distance_to_the_next_conduction_band_of_its_spin_eV": 0.03, "distance_to_the_conduction_bottom_of_the_other_spin_eV": 0.59, "hole_mass_mₑ": 38, "hole_masses_by_direction_mₑ": {"along b": 22, "along a": 33, "normal to the ab plane": "over 50"}, "hole_density_of_states_mass_mₑ": 14, "effective_density_of_valence_states_at_300_K_per_cm3": 1.3e+21, "valence_top_at": "zone-boundary point k = (0, 0, 0.5)", "distance_to_the_next_valence_band_of_its_spin_eV": 0.0, "distance_to_the_valence_top_of_the_other_spin_eV": 2.02}, "ground_state": {"method": "r²SCAN", "program": "dft", "energy_above_hull_meV_per_atom": 30, "magnetic_order": "ferromagnetic", "kind_of_order_is_decided_in_this_method": false}, "notes_on_the_results": {"notes": ["Holes, whose edge lies at the zone-boundary point k = (0, 0, 0.5): 21.7 mₑ along b, 33.3 along a and 390 normal to the ab plane, with a harmonic mean of 38.1. Their density-of-states mass, that of one band with both spins which would hold as many carriers as all their valleys do, is 13.9 mₑ. At the edge's own wavevector, the next band of its spin lies 0.11 eV lower. Among the states within 0.1 eV of the edge, that vertical distance falls to zero. The other spin's edge lies about 2.02 eV lower.", "HSE06 puts the conduction bottom at zone-boundary point k = (0.5, 0.5, −0.5), so the electrons' masses may differ from these.", "HSE06 puts the valence top at Γ, so the holes' masses may differ from these.", "The gap of these bands, 0.32 eV, is well under HSE06's, 2.32, so their edges may be other states than the real ones, or have other shapes.", "The conduction band may be cerium's 4f, which r²SCAN misplaces.", "The remaining notes are on the crystal's structure and ground state.", "The ground state's moments on plutonium are the spins alone, without the orbital moments that spin–orbit coupling brings. The real moments on plutonium, and their order, may be quite different, or they may vanish.", "The magnetic order is undecided, since the states that were compared may fill their orbitals differently."], "on_the_method": {"known_error": "We have no test on magnets or on bands as narrow as its electrons' and holes', whose masses depend strongly on the functional, and whose real carriers often hop as small polarons."}}, "run_times": {"this_property": ["r²SCAN single point with band energies, 6 runs (12 atoms, 135 k-points, spin-polarised): from 61 s (bands at 2 k-points) to 2.6 min (bands at 76 k-points) on 16 vCPUs, summing to 10 min.", "BoltzTraP2, band interpolation and Boltzmann transport (12 atoms, 6 bands, 181 irreducible k-points): 6 s on 4 vCPUs (Intel Xeon).", "Together these used 2.7 vCPU-hours."]}}